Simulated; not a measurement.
{"formula": "Ti2FeCo2IrAl2", "space_group": "P-4m2", "property": "relaxed structure and formation energy", "method": {"name": "r²SCAN", "program": "dft", "known_error": "On magnetic metals in our tests, it missed measured formation enthalpies by 0.08 eV per atom and volumes by 2% on average. Its competing phases and elements may have used any of our builds. Put on one zero, their energies agreed within 0.13 meV per atom in nine of ten, but about one magnetic run in fifty ended in another state."}, "notes": ["A learned potential took the relaxation's first steps, and DFT finished it. No distortion of lower symmetry was looked for, except any that an order of spins or orbitals brings, so the crystal may be unstable against one.", "The values with spin–orbit coupling rest on a further run, with no atom moved and the spins started along c. All the others leave it out.", "The hull is built from a list of measured and predicted phases of these elements, in the same method. Most of those were relaxed by a learned potential and then loosely by DFT, which in a few left the potential's cell as it was.", "In our tests the cohesive energies of 22 transition metals missed by 0.4 eV per atom on average, and a compound carries its elements' errors in proportion.", "The states at the Fermi level are averaged over about 0.1 eV.", "A label such as Co1 counts that element's sites, in the structure's order.", "Our list of phases has no other structure of this formula, so none was compared.", "r²SCAN puts the magnetic metals Cr, Fe and Co too low in energy beside many of their compounds, so one that has been made can seem unstable, most of all where that element is among its competing phases. In our tests, the formation energies of CoSb, Co₂P, Zr₂Co, HfCo₂, FeGe, FeSi and Cr₃Si lay about 0.1 to 0.2 eV per atom above measured ones, but those of Pt's alloys with Cr or Fe (CrPt₃, FePt, FePt₃ and Fe₃Pt) lay about as far below.", "r²SCAN can give a metal moments that are too large, or that the real one lacks, and can choose the wrong order."], "caution": "Some of these results are doubtful; see the notes after them.", "values": {"formation_energy_eV_per_atom": -0.673, "energy_above_hull_meV_per_atom": 24, "cohesive_energy_eV_per_atom": 5.4, "band_gap_eV": 0.0, "states_at_fermi_level_per_eV_per_atom": 0.25, "unenhanced_sommerfeld_coefficient_mJ_per_K2_per_mol_of_atoms": 0.6, "density_g_per_cm3": 8.36, "volume_Å3_per_atom": 12.8, "magnetic_order": "ferrimagnetic", "kind_of_order_is_decided_in_this_method": false, "net_moment_μB_per_formula_unit": 0.31, "formation_energy_with_spin_orbit_eV_per_atom": -0.669, "band_gap_with_spin_orbit_eV": 0.0, "states_at_fermi_level_with_spin_orbit_per_eV_per_atom": 0.26, "dimensions_of_bonding": 3, "is_polar": false, "nearest_neighbours_Å": {"Ti–Co": 2.51, "Ti–Fe": 2.51, "Co–Al": 2.53, "Fe–Al": 2.53, "Ir–Al": 2.57}, "neighbours": {"Ti": "2 Fe at 2.51 Å, 4 Co (2 at 2.51 and 2 at 2.59 Å), 2 Ir at 2.59 Å and 6 Al (1 at 2.83, 4 at 2.96 and 1 at 3.03 Å)", "Fe": "4 Ti at 2.51 Å, 4 Al at 2.53 Å and 6 Co (2 at 2.93 and 4 at 2.96 Å)", "Co1": "4 Ti at 2.51 Å, 4 Al at 2.53 Å, 2 Ir at 2.93 Å and 4 Fe at 2.96 Å", "Co2": "4 Al at 2.57 Å, 4 Ti at 2.59 Å, 2 Fe at 2.93 Å and 4 Ir at 2.96 Å", "Ir": "4 Al at 2.57 Å, 4 Ti at 2.59 Å and 6 Co (2 at 2.93 and 4 at 2.96 Å)", "Al": "2 Fe at 2.53 Å, 4 Co (2 at 2.53 and 2 at 2.57 Å), 2 Ir at 2.57 Å and 6 Ti (1 at 2.83, 4 at 2.96 and 1 at 3.03 Å)"}, "lowest_mixture_of_other_formulas": [{"formula": "Co2TiAl", "space_group": "Fm-3m", "share_of_atoms": 0.5, "formation_energy_eV_per_atom": -0.604, "structure_is_from": "the Materials Project"}, {"formula": "TiFeIrAl", "space_group": "F-43m", "share_of_atoms": 0.5, "formation_energy_eV_per_atom": -0.789, "structure_is_from": "Alexandria"}], "energy_above_that_mixture_meV_per_atom": 24}, "structure": {"cell": {"a": 4.181, "c": 5.858}, "sites": [["Ti", "2g", 0, 0.5, 0.238], ["Fe", "1a", 0, 0, 0], ["Co", "1b", 0.5, 0.5, 0], ["Co", "1d", 0, 0, 0.5], ["Ir", "1c", 0.5, 0.5, 0.5], ["Al", "2g", 0, 0.5, 0.7553]], "relaxed_in": "r²SCAN", "before_relaxation": {"source": "a calculated one from the Open Quantum Materials Database", "space_group": "P-4m2", "cell": {"a": 4.161, "c": 5.924}, "sites": [["Ti", "2g", 0, 0.5, 0.2372], ["Fe", "1a", 0, 0, 0], ["Co", "1b", 0.5, 0.5, 0], ["Co", "1d", 0, 0, 0.5], ["Ir", "1c", 0.5, 0.5, 0.5], ["Al", "2g", 0, 0.5, 0.7565]]}}, "notes_on_the_results": {"notes": ["The formation energy is relative to ω-Ti (lower in r²SCAN than its usual form), ferromagnetic bcc Fe, ferromagnetic fcc Co (lower in r²SCAN than its usual form), fcc Ir and fcc Al.", "The magnetic order is undecided, since the lowest states are too close to rank with confidence.", "Its electrons could fill whole bands, but these overlap the next by at least 1.71 eV."]}, "run_times": {"relaxation_and_ground_state": ["The learned potential PET-OMat, first guess at the structure, which DFT may not use (8 atoms): 9 s on 4 vCPUs (AMD EPYC).", "r²SCAN single point, 2 runs (8 atoms, spin-polarised): 19 s (256 k-points, light settings) and 31 s (96 k-points) on 4 vCPUs.", "r²SCAN single point (16 atoms, 150 k-points, spin-polarised, light settings): 39 s on 16 vCPUs (Intel Xeon).", "r²SCAN relaxation, 10 runs (spin-polarised): from 14 s (8 atoms, 864 k-points, 4 steps) to 80 s (16 atoms, 200 k-points, 6 steps) on 16 vCPUs, summing to 5.2 min.", "r²SCAN single point, 18 runs: from 5 s (8 atoms, 294 k-points, light settings) to 63 s (8 atoms, 864 k-points, spin-polarised) on 4 vCPUs, summing to 7.5 min.", "r²SCAN single point, 5 runs (16 atoms, spin-polarised): from 15 s (147 k-points, light settings) to 52 s (432 k-points) on 16 vCPUs, summing to 2.5 min.", "r²SCAN single point with band energies (8 atoms, 864 k-points, bands at 207 k-points, spin-polarised): 25 s on 16 vCPUs (Intel Xeon).", "r²SCAN single point with density of states (8 atoms, 245 k-points, 1,960-point k-mesh for the density of states, spin-polarised): 17 s on 16 vCPUs (AMD EPYC).", "r²SCAN+SOC single point with density of states (8 atoms, 245 k-points, 1,960-point k-mesh for the density of states): 43 s on 16 vCPUs (Intel Xeon).", "Together these used 3.2 vCPU-hours."]}}